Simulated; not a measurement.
{"formula": "AlOCl", "space_group": "Pca2_1", "property": "band gap under pressure", "method": {"name": "r²SCAN+rVV10, from cells of slightly less and more volume with the shape and atoms relaxed, at 0 K", "program": "dft", "known_error": "In our tests of r²SCAN on nine mostly stiff crystals without moments, the gap's dE/d ln V was on average 1.0 eV from the measured one and its dE/dP 7 meV per GPa, though a soft crystal's error per GPa can be many times that."}, "notes": ["Its molecules, chains or layers are only weakly bound to one another, so the modulus, and any slope per GPa, is rough.", "The remaining notes are on the crystal's structure and ground state.", "The gap in r²SCAN+rVV10 is typically 20 to 30% too narrow, by our tests."], "caution": "Some of these results are doubtful; see the notes after them.", "values": {"gap_slope_with_pressure_meV_per_GPa": 38.4, "gap_slope_with_log_volume_eV": -0.82, "least_direct_gap_slope_with_log_volume_eV": -0.82, "hydrostatic_bulk_modulus_GPa": 21.3}, "structure": {"cell": {"a": 5.491, "b": 8.154, "c": 4.918}, "sites": [["Al", "4a", 0.0884, 0.0986, 0], ["O", "4a", 0.1266, 0.0405, 0.3472], ["Cl", "4a", 0.006, 0.6637, 0.3947]], "relaxed_in": "r²SCAN+rVV10", "starting_structure": "a calculated one from the Materials Cloud three-dimensional crystals database, as copied in the data set Massive Atomic Diversity"}, "ground_state": {"method": "r²SCAN+rVV10", "program": "dft", "energy_above_hull_meV_per_atom": 40, "band_gap_eV": 4.77, "magnetic_order": "none"}, "notes_on_the_results": {"notes": ["With 2% less and more volume (steps of 0.02 in ln V), and the shape and atoms relaxed, the pressure changes by +0.48 and −0.37 GPa, which is a bulk modulus of 21.3 GPa. Each 1% of volume changes a by 0.16%, b by 0.71% and c by 0.12%.", "The r²SCAN+rVV10 gap changes by +18 meV when squeezed and by −15 meV when stretched, so dE/d ln V is −0.82 eV and dE/dP is 38.4 meV per GPa.", "The gap stays direct, so the least direct gap has nearly the same slope.", "A slope of under 1 eV in the volume is within the method's error, so even its sign is unsure.", "The remaining notes are on the crystal's structure and ground state.", "Another structure of this formula, one from the Materials Project in space group Pmmn, lies 35 meV per atom below the crystal."]}, "run_times": {"this_property": ["r²SCAN+rVV10 relaxation in a fixed cell, 8 runs (12 atoms, 180 k-points): from 8 s (1 step) to 23 s (5 steps) on 16 vCPUs, summing to 1.8 min.", "r²SCAN+rVV10 single point with band energies, 3 runs (12 atoms, bands at 54 k-points): from 5 s (36 k-points) to 10 s (54 k-points) on 16 vCPUs, summing to 21 s.", "Together these used 34 vCPU-minutes."]}}